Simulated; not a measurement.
{"formula": "Sr3BiO3Cl3", "space_group": "Pnma", "property": "elastic stiffness", "method": {"name": "r²SCAN, from the stresses under strains of about 1% with the atoms relaxed, at 0 K", "program": "dft", "known_error": "In our tests of r²SCAN on semiconductors and insulators without moments, the bulk modulus was typically 6% from the measured one (167 crystals), and the shear modulus 4%, mostly too high (57)."}, "notes": ["The constants are the independent ones, in Voigt's notation, with x along a and y in the plane of a and b.", "The first three moduli are a polycrystal's, as Hill's means of Reuss's and Voigt's bounds, and they give the sound speeds and the Debye temperature. The hydrostatic bulk modulus is a single crystal's, in the limit of zero pressure. The minimum conductivity is Cahill's estimate of what vibrations alone would carry in the same solid fully disordered, at high temperature, and isn't the crystal's.", "An elastically stable crystal can still have unstable vibrations.", "The values leave out spin–orbit coupling.", "The remaining notes are on the crystal's structure and ground state.", "With spin–orbit coupling a gap in r²SCAN is usually too narrow, so it needn't be nearer the real one than the gap without."], "caution": "The crystal's structure or ground state is in some doubt; see the notes after the results.", "values": {"bulk_modulus_GPa": 35.4, "shear_modulus_GPa": 15.7, "young_modulus_GPa": 41.0, "poisson_ratio": 0.31, "elastically_stable": true, "elastic_constants_GPa": {"C11": 85.6, "C12": 31.6, "C13": 18.3, "C22": 89.1, "C23": 24.5, "C33": 34.8, "C44": 12.0, "C55": 12.6, "C66": 14.3}, "density_g_per_cm3": 4.64, "hydrostatic_bulk_modulus_GPa": 31.1, "bulk_modulus_bounds_GPa": [31.1, 39.8], "shear_modulus_bounds_GPa": [14.5, 16.8], "universal_anisotropy_index": 1.1, "bulk_over_shear_modulus": 2.26, "young_moduli_along_x_y_z_GPa": [71.1, 67.2, 26.8], "linear_compressibilities_along_x_y_z_per_TPa": [5.58, 2.66, 23.9], "longitudinal_sound_speed_km_per_s": 3.49, "transverse_sound_speed_km_per_s": 1.84, "mean_sound_speed_km_per_s": 2.05, "debye_temperature_K": 217, "minimum_lattice_thermal_conductivity_W_per_m_K": 0.5}, "structure": {"cell": {"a": 6.696, "b": 11.484, "c": 11.662}, "sites": [["Sr", "4c", 0.1533, 0.25, 0.0306], ["Sr", "8d", 0.1685, 0.0704, 0.3907], ["Bi", "4c", 0.0979, 0.25, 0.6302], ["O", "4c", 0.2927, 0.25, 0.4925], ["O", "8d", 0.0773, 0.624, 0.4501], ["Cl", "4c", 0.4154, 0.25, 0.2301], ["Cl", "8d", 0.0994, 0.5061, 0.1431]], "relaxed_in": "r²SCAN", "starting_structure": "a calculated one from the Materials Project"}, "ground_state": {"method": "r²SCAN", "program": "dft", "energy_above_hull_meV_per_atom": 0, "magnetic_order": "none"}, "notes_on_the_results": {"notes": ["The remaining notes are on the crystal's structure and ground state.", "The ground state's band edges weren't searched for again with spin–orbit coupling, so its gap with that may be too wide.", "Without spin–orbit coupling, a wide gap in r²SCAN of an oxide of Bi is typically within about 10% of the measured edge of absorption."]}, "run_times": {"this_property": ["r²SCAN relaxation in a fixed cell for the elastic constants, 7 runs (40 atoms, 24 k-points): from 29 s (5 steps) to 2.4 min (6 steps) on 16 vCPUs, summing to 9.6 min."]}}